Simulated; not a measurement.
{"formula": "Hf3SnO8", "space_group": "P2", "property": "point defect", "of": {"defect": "N on O's site", "site": ["O", "2e", 0.231, 0.9239, 0.329]}, "method": {"name": "r²SCAN supercell at one k-point, searched from several starting structures in PBEsol, relaxed in VASP, given its energies by single points in our DFT code, corrected for its size, and set against HSE06's band edges", "program": "VASP 6.6.1 for the supercells' structures, with our DFT code for their energies, our DFT code for the band edges and the permittivity, and pydefect 0.10.1 for the correction", "known_error": "Twenty-four acceptors' levels were 0.26 eV from measured ones on average, and mostly too deep; formation energies were 0.5 eV off for Schottky and Frenkel pairs, nearly all in halides, and a like calculation of neutral oxygen vacancies was 0.8 eV off. All those tests but the oxygen vacancies' had VASP's energies for the supercells, and not our DFT code's. The cells weren't relaxed again in our DFT code, which would usually change the energies only slightly. A capture's relaxation and emission peak are more sensitive to that."}, "notes": ["N₂ and O₂ are taken as no richer than at 1000 K and 1 bar, and all else is at 0 K.", "Each charge's spin was chosen at a k-point that splits degenerate levels, and in PBEsol unless another came close there, so a higher one may be the true one. Only the nearest neighbours are listed, so longer bonds may be left out. HSE06 often makes so wide a gap too narrow, by a few tenths of an eV or, in the widest, by over 2 eV, so levels may lie further from one edge or both than is given, and one just inside the true gap may be missed. The edges' error also passes into the formation energies of charged states, and of those with a shallow or localised carrier.", "The remaining notes are on the crystal's structure and ground state.", "The gap in r²SCAN is typically 20 to 30% too narrow, by our tests."], "caution": "Some of these results are doubtful; see the notes after them.", "values": {"host_band_gap_eV": 5.51, "stable_charges": [1, 0, -1], "transition_levels": [{"charges": "+1/0", "above_valence_band_eV": null, "below_conduction_band_eV": null}, {"charges": "0/-1", "above_valence_band_eV": 2.49, "below_conduction_band_eV": 3.02}], "formation_energy_with_fermi_level_at_valence_band_top_eV": {"+1": null, "0": 3.24, "-1": 5.73}, "formation_energy_with_fermi_level_in_mid_gap_eV": 2.98, "growth_for_these_energies": {"favours_the_defect": "most", "chemical_potentials_from_elements_at_0_K_eV": {"N": -1.03, "O": -2.8}, "in_equilibrium_with": ["the phases into which the crystal would decompose, in its place", "N₂ gas at 1000 K and 1 bar", "elemental Sn", "solid SnO₂ from the Materials Project"]}, "unpaired_electrons": {"+1": null, "0": 1, "-1": 0}, "capture_of_a_carrier": {"charge_before": 0, "captures": "electron", "zero_phonon_line_eV": 3.02, "relaxation_energy_eV": null, "mean_phonon_energy_meV": null, "huang_rhys_factor": null, "classical_barrier_to_nonradiative_capture_eV": null, "emission_peak_if_radiative_eV": null, "emission_width_at_300_K_eV": null}}, "structure": {"cell": {"a": 4.882, "b": 5.728, "c": 5.217, "beta": 90.51}, "sites": [["Hf", "1a", 0, 0, 0], ["Hf", "1b", 0, 0.6424, 0.5], ["Hf", "1c", 0.5, 0.4998, 0], ["Sn", "1d", 0.5, 0.1474, 0.5], ["O", "2e", 0.2208, 0.7115, 0.83], ["O", "2e", 0.231, 0.9239, 0.329], ["O", "2e", 0.2729, 0.4225, 0.3251], ["O", "2e", 0.2752, 0.2105, 0.8249]], "relaxed_in": "r²SCAN", "starting_structure": "a calculated one from the Materials Project"}, "ground_state": {"method": "r²SCAN", "program": "our DFT code", "energy_above_hull_meV_per_atom": 34, "magnetic_order": "none"}, "notes_on_the_results": {"notes": ["Charges from +1 to −1 were calculated, in a supercell of 96 atoms whose images lie 11.3 Å apart. There, at one mean-value k-point, away from Γ, VASP relaxed twelve defect structures with PBEsol, and then, with r²SCAN, the best at each charge that the defect held. A relaxation stops, often at its first step in the second functional, once it is predicted to gain under 4 meV more in the first or 8 meV in the second, and that gain is counted. One that runs out of steps may have up to 50 meV left. The size correction (after Kumagai and Oba) uses a static permittivity of 17 to 21 by axis. Of three sites it is on the one that is lowest at a charge of −1, by 0.17 and 0.36 eV in PBEsol. Its other charges were started only there, and on another site its levels may differ. Of the four sites that O has, only three were calculated.", "Aligned by the mean electrostatic potential, HSE06's valence-band top lies 0.75 eV below r²SCAN's, and its conduction-band bottom 0.34 eV above r²SCAN's, whose gap is 4.41 eV with the supercell's settings. These values leave out spin–orbit coupling, which hardly changes the ground state's gap. Unless it is said below, a deep level stays put while those edges move, so its depth changes by that edge's shift.", "The formation energies and levels are from single points in our DFT code with r²SCAN, at the same k-point, on the structures that VASP relaxed: the perfect cell's and the defect's at charges of +1, 0 and −1. The elements' energies are our DFT code's too, as the chemical potentials are. The structures, the spins, the orbitals that decide which states count and the relaxation that follows a capture are VASP's. So are r²SCAN's own gap and band edges above, and the energy by which the perfect crystal traps a carrier, which therefore compares only roughly with the energies here.", "At a charge of −1, it has 1 Sn at 2.01 Å and 2 Hf at 2.06 Å, where O had 1 Sn at 2.03 Å and 2 Hf at 2.09 to 2.16 Å. At a charge of 0, with one unpaired electron and 74% of the atoms' spin on one N, it has 1 Sn at 2.06 Å and 2 Hf at 2.16 to 2.20 Å, where O had 1 Sn at 2.03 Å and 2 Hf at 2.09 to 2.16 Å. At a charge of +1, with two unpaired electrons and 75% of the atoms' spin on one N, it has 1 Sn at 2.11 Å and 2 Hf at 2.33 to 2.40 Å, where O had 1 Sn at 2.03 Å and 2 Hf at 2.09 to 2.16 Å.", "These energies put the crystal 34 meV per atom above its competing phases of other formulas, so it is taken as level with them, which narrows the chemical potentials' range or fixes them.", "At a charge of 0 the defect can capture an electron from the conduction-band bottom, which frees 3.02 eV. The energy that the atoms then give to phonons is too sensitive to the small forces that were left on the initial structure, so it isn't given, and nor is what follows from it. Any error in HSE06's gap passes into these energies. The electron is taken from its band's edge, though by this method it first traps itself in this crystal, by 0.54 eV, which would lower the zero-phonon line by as much.", "With two or more holes, this defect may have a lower structure than the search found, since the atoms around it can then bond or move in more ways than were tried. So the values that this is likeliest to change aren't given, and the others are for the structures that were found."]}, "run_times": {"this_property": ["Our DFT code, r²SCAN single point, 5 runs: from 16 s (12 atoms, 72 k-points) to 1.7 min (96 atoms, 1 k-point, spin-polarised) on 4 vCPUs (Intel Xeon), summing to 5.5 min.", "Our DFT code, HSE06 single point with band energies (12 atoms, 36 k-points, bands at 2 k-points): 48 s on 16 vCPUs (AMD EPYC).", "Our DFT code, r²SCAN single point with band energies (12 atoms, 128 k-points, bands at 4 k-points): 18 s on 4 vCPUs (Intel Xeon 6975P-C).", "Our DFT code, r²SCAN DFPT Γ-point phonons, permittivity and Born charges with their ground state (12 atoms, 72 k-points, further k-points of its own for the field's response): 28 s on 16 vCPUs (AMD EPYC).", "pydefect, finite-size charge corrections, 13 runs: 2 s each on 4 vCPUs (Intel Xeon), summing to 26 s.", "Its runs, timed or not, include those on the perfect crystal, and any on an element, but not those behind its hull of competing phases."]}}